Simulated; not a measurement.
{"formula": "TiSiO4", "space_group": "F-43m", "property": "band gap under pressure", "method": {"name": "r²SCAN, from cells of slightly less and more volume with the shape and atoms relaxed, at 0 K", "program": "dft", "known_error": "In our tests of r²SCAN on nine mostly stiff crystals without moments, the gap's dE/d ln V was on average 1.0 eV from the measured one and its dE/dP 7 meV per GPa, though a soft crystal's error per GPa can be many times that."}, "notes": ["The remaining notes are on the crystal's structure and ground state.", "In a wide-gap oxide of Ti, V, Nb, Ta, Mo or W, the gap in r²SCAN is typically 0 to 15% below the measured edge of absorption, by our tests."], "values": {"gap_slope_with_pressure_meV_per_GPa": 51.3, "gap_slope_with_log_volume_eV": -6.24, "least_direct_gap_slope_with_log_volume_eV": -6.65, "hydrostatic_bulk_modulus_GPa": 122}, "structure": {"cell": {"a": 7.89}, "sites": [["Ti", "4a", 0, 0, 0], ["Si", "4c", 0.25, 0.25, 0.25], ["O", "16e", 0.1316, 0.1316, 0.1316]], "relaxed_in": "r²SCAN", "starting_structure": "a calculated one from the Alexandria database"}, "ground_state": {"method": "r²SCAN", "program": "dft", "energy_above_hull_meV_per_atom": 85, "band_gap_eV": 4.58, "magnetic_order": "none"}, "notes_on_the_results": {"notes": ["With 2% less and more volume (steps of 0.02 in ln V), and the shape and atoms relaxed, the pressure changes by +2.53 and −2.33 GPa, which is a bulk modulus of 122 GPa.", "The r²SCAN gap changes by +125 meV when squeezed and by −124 meV when stretched, so dE/d ln V is −6.24 eV and dE/dP is 51.3 meV per GPa.", "The least direct gap changes by +134 meV when squeezed and by −132 meV when stretched, so its dE/d ln V is −6.65 eV and its dE/dP is 54.7 meV per GPa."]}, "run_times": {"this_property": ["r²SCAN relaxation in a fixed cell, 3 runs (6 atoms, 7×7×7 k-mesh): from 8 s (1 step) to 11 s (3 steps) on 4 vCPUs (AMD EPYC), summing to 28 s.", "r²SCAN single point with band energies, 3 runs (6 atoms, 4×4×4 k-mesh): from 6 s to 7 s (both of those: bands at 22 k-points) on 4 vCPUs (AMD EPYC), summing to 19 s.", "Together these used 3.1 vCPU-minutes."]}}